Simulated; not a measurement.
{"formula": "EuRu(PO4)2", "space_group": "C2/m", "property": "magnetic ground state among collinear orders", "method": {"name": "r²SCAN", "program": "dft", "known_error": "On compounds whose moments are Eu's in our tests, it told rightly whether a magnet has a net moment or is an antiferromagnet in 40 of 65, gave a net moment to 25 of the 51 antiferromagnets, and gave moments to all 6 that have no magnetic order. Its competing phases and elements may have used any of our builds. Put on one zero, their energies agreed within 0.13 meV per atom in nine of ten, but about one magnetic run in fifty ended in another state."}, "notes": ["The moments are spins alone, and a site's is that within a sphere whose radius is about 0.4 of its atom's shortest bond. That holds only a third to three quarters of a 4d or 5d ion's spin.", "A label such as O1 counts that element's sites, in the structure's order.", "r²SCAN can make the volume of a compound of divalent Eu 5% too small. It also binds trivalent Eu too weakly, by about 0.6 eV for each Eu atom beyond its usual error, in our test against measurement.", "r²SCAN can give a metal moments that are too large, or that the real one lacks, and can choose the wrong order."], "caution": "Some of these results are doubtful; see the notes after them.", "values": {"magnetic_order": "antiferromagnetic", "kind_of_order_is_decided_in_this_method": false, "net_moment_μB_per_formula_unit": 0.0, "site_moments_μB": {"Eu": [6.39, -6.39], "Ru": [0.86, -0.86], "O1": [0.07, -0.07], "O3": [0.02, -0.02]}, "list_of_orders": [{"order": "the ground state's order (spins opposed in none of the Ru–Ru pairs at 4.75 Å, all at 7.20 Å and half of the Eu–Ru pairs at 3.60 Å)", "energy_meV_per_magnetic_atom": -2.8}, {"order": "Eu opposed to Ru (spins opposed in none of the Ru–Ru pairs at 4.75 Å, none at 7.20 Å and all of the Eu–Ru pairs at 3.60 Å)", "energy_meV_per_magnetic_atom": -1.1}, {"order": "parallel spins", "energy_meV_per_magnetic_atom": 0}, {"order": "spins opposed in all of the Ru–Ru pairs at 4.75 Å, none at 7.20 Å and none of the Eu–Ru pairs at 3.60 Å", "energy_meV_per_magnetic_atom": 2.2}]}, "structure": {"cell": {"a": 7.911, "b": 5.251, "c": 7.205, "beta": 93.65}, "sites": [["Eu", "2a", 0, 0, 0], ["Ru", "2c", 0, 0, 0.5], ["P", "4i", 0.3686, 0, 0.7196], ["O", "4i", 0.2456, 0, 0.5473], ["O", "4i", 0.2956, 0, 0.9093], ["O", "8j", 0.0195, 0.2564, 0.2893]], "relaxed_in": "r²SCAN", "starting_structure": "a calculated one from the Open Quantum Materials Database"}, "ground_state": {"method": "r²SCAN", "program": "dft", "energy_above_hull_meV_per_atom": 12}, "notes_on_the_results": {"notes": ["By their coarse meshes of k-points, the list's energies can be several meV off.", "Its Eu has a moment of about 6 μB, which marks it as trivalent, or nearly so. The real trivalent ion has no moment in its ground state, since its orbital moment, which is left out here, cancels its spin. r²SCAN also puts its one empty majority-spin 4f level at or just above the Fermi level, which closes any real gap or makes it far too narrow.", "The magnetic order is undecided, since the lowest states are too close to rank with confidence. One of them has a net moment of 5.0 μB per formula unit, and the values are for another. Ru spins are parallel out to 5.25 Å, and opposed in all of the Ru–Ru pairs at 7.20 Å and in none at 7.91 Å. Eu spins are parallel out to 5.25 Å, and opposed in all of the Eu–Eu pairs at 7.20 Å and in none at 7.91 Å. The spins form (001) layers 3.6 Å apart, two up and two down.", "This is the lowest state found from nine collinear starts. The list's distances and energies, per Eu or Ru atom, are from rougher runs with fewer k-points, on the structure relaxed from parallel spins. With the full k-points, and relaxed only where that promised a gain, this state lies 2.8 meV per Eu or Ru atom below parallel spins. Relaxing this order promised next to no gain, so its structure is the one to which the parallel start relaxed. The list leaves out further states, from +5.0 up.", "The ground state's Fermi level lies about 0.1 eV below a gap of about 0.3 eV, with 2 holes between them for every 24 atoms. r²SCAN puts europium's filled 4f states too high, which often closes a gap. In that functional the crystal's electrons nearly fill whole bands, so the real one may well be a semiconductor.", "The ground state leaves out spin–orbit coupling, which is strong on Ru, and can change or remove the moments, and with them the order and any gap."]}}